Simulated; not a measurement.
{"formula": "Sc2IBr3", "space_group": "C2/m", "property": "band gap", "method": {"name": "HSE06, without phonons or spin–orbit coupling, but for the values that name the coupling", "program": "dft", "known_error": "We have no test on such magnets, and in our tests on 44 magnetic insulators of 3d metals HSE06 missed the measured gap by 0.7 eV on average."}, "notes": ["Whether the gap is direct is judged in the zone of the magnetic cell, which is twice as large as the crystal's primitive cell and folds its bands.", "That is with the moments along c, and is only an estimate, since a magnet's band edges may be other states in the two methods.", "The remaining notes are on the crystal's structure and ground state.", "r²SCAN+rVV10 can choose the wrong magnetic order, or give one to a crystal that really has none."], "caution": "The crystal's structure or ground state is in some doubt; see the notes after the results.", "values": {"band_gap_eV": 0.64, "gap_type": "direct", "least_direct_gap_eV": 0.64, "band_gap_with_spin_orbit_eV": 0.64, "sizes_of_the_largest_moments_within_atomic_spheres_μB": {"Sc": 0.57}}, "structure": {"cell": {"a": 15.211, "b": 3.806, "c": 13.133, "beta": 115.67}, "sites": [["Sc", "4i", 0.2455, 0, 0.1019], ["Sc", "4i", 0.2503, 0, 0.6024], ["I", "4i", 0.1201, 0, 0.2295], ["Br", "4i", 0.1473, 0, 0.741], ["Br", "4i", 0.3851, 0, 0.5168], ["Br", "4i", 0.3855, 0, 0.0276]], "relaxed_in": "r²SCAN+rVV10", "starting_structure": "a calculated one from the Alexandria database"}, "ground_state": {"method": "r²SCAN+rVV10", "program": "dft", "energy_above_hull_meV_per_atom": 23, "band_gap_eV": 0.2, "band_gap_with_spin_orbit_eV": 0.2, "magnetic_order": "antiferromagnetic"}, "notes_on_the_results": {"notes": ["Spin–orbit coupling doesn't change the gap in r²SCAN+rVV10 on this structure, and so is taken not to change HSE06's.", "The coupling changes the ground state's gap by at most a third, and on average narrows its direct gaps by under a third of the least one, so the bands are taken not to be inverted by it.", "The remaining notes are on the crystal's structure and ground state.", "Started from a learned potential's guess instead, DFT relaxes the crystal into another form, with space group C2/m and 28.64 Å³ per atom, which is 13 meV per atom lower, and which the energy above the hull doesn't count."]}, "run_times": {"this_property": ["HSE06 single point with band energies, 3 runs (24 atoms, 18 k-points, spin-polarised): from 2.9 min (bands at 21 k-points) to 3.7 min (bands at 11 k-points) on 32 vCPUs (Intel Xeon), summing to 9.8 min."]}}